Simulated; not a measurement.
{"material": "amorphous SiO₂/largely crystalline HfO₂ with an oxide layer of 50% Ag and 50% Lu, at 10.9×10¹⁴ cations/cm²", "family": "thinner and thicker dipole layers between amorphous silica and largely crystalline hafnia", "design": {"dopant": "Lu", "codopant": "Ag", "share": 50, "cations": 12}, "added_cations_1e14_per_cm2": {"Ag": 5.44, "Lu": 5.44}, "method": "Learned potentials made this structure. NEP89 quenched the two films, and PET-MAD relaxed them, and then, with every mass set to 25 u, melted the middle of the stack at 5000 K, held it at 3200 K for 4.5 ps, cooled it to 1400 K in 9 ps and then to 100 K, and relaxed it. r²SCAN at 500 eV (PAW, Γ point, dipole correction) then relaxed it for up to 12 steps, towards 0.12 eV/Å. Atoms tagged 0 stayed where the potentials put them, and those tagged 2 moved as one body. The undoped stacks' and crystalline oxides' values were calculated beforehand in the DFT code, with the same PAW files. A threshold shift is the vacuum step of a blank, which is the same stack with a layer of HfO₂, less this stack's. The blank's layer has as many cations as this one. What HSE06 adds to the blank is taken from a blank with eight. No cell was tested for whether bonds still join the silica to the hafnia.", "check_against_measurements": "At this dose the method failed its check. With La, Al and Y, mean shifts from the blank were 0.37 V off, where predicting no shift gives 0.29, though the three came out in the measured order. From the stack with no layer, which wasn't the check's zero, they were 0.20 V off. The measured values were interpolated or scaled from other doses, and the other elements and quantities are unchecked at this one. No measured shift was compared for Ag. No measured shift was compared for Lu.", "limits": "There is no silicon channel, gate metal or fixed charge, and the layer was put at the interface by hand. The potentials have no explicit long-range electrostatics. PET-MAD's energies favour large dipoles more than r²SCAN's do, so it probably exaggerates differences between layers. The slab's free faces can set its gap. The melt's height is fixed by an assumed volume for each oxide, which the added thickness mostly repeats.", "note": "This is one small glass. Its step scatters from glass to glass by 0.6 to 1.2 V, depending on the layer, so only the mean of many is a prediction. A state's shares are as the DFT code divides it among the atoms, and another division would give other shares.", "zero_of_the_shifts": "The blank only adds HfO₂ to HfO₂, which should shift nothing, yet its vacuum step lies 0.41 ± 0.05 V from that of the stack with no layer, for an unknown cause. So the zero of these shifts is unsure by about that much, and those from the blank were mostly more negative than the measured ones.", "threshold_shift_of_all_cells_V": {"mean": -1.001, "standard_error": 0.092, "cells": 122, "mean_from_the_stack_with_no_layer": -0.573}, "r2SCAN": {"vacuum_step_hafnia_less_silica_eV": -0.815, "slab_gap_eV": 2.598, "highest_filled_state_shares": {"O": 0.5, "Si": 0.0, "Hf": 0.01, "Ag": 0.46, "Lu": 0.03}, "lowest_empty_state_shares": {"O": 0.5, "Si": 0.04, "Hf": 0.03, "Ag": 0.37, "Lu": 0.05}, "threshold_shift_V": -1.23, "largest_force_left_eV_per_angstrom": 0.107, "dopants": {"Ag": {"effective_coordination_number": 3.54, "oxygen_bond_angstrom": 2.356, "share_of_its_oxygens_on_Si": 0.71, "share_of_its_oxygens_on_Hf": 0.24}, "Lu": {"effective_coordination_number": 4.8, "oxygen_bond_angstrom": 2.186, "share_of_its_oxygens_on_Si": 0.44, "share_of_its_oxygens_on_Hf": 0.52}}, "Si_O_Si_bridges": 41, "oxygens_on_one_Si": 14, "O_O_bonds": 0}, "structure_from_the_learned_potentials": {"cell_angstrom": [10.5, 10.5, 30.0], "elements": "O O O O Si O O Si O O O Si O O Si O O Si O O O O O O O O O O Si O Si O Si O O Si O Si O O O O Si O Si O O Si O O Si Si Si O O Si O O O O O Si Si O Si Si O Si Si Si O O O O O O O O O O Hf Hf Hf Hf Hf O Hf O O Hf Hf O O O O O O O O Hf O O O Hf Hf O Hf O O Hf Hf O Hf O O Hf O O O O O O Hf O O Hf Hf Hf O O Hf Hf Hf O Hf O O O O O O O O O O Ag Ag O O O O Lu O O Ag Lu O O Ag O Ag O Lu Lu Lu O Ag Lu", "tags": "010000101011000010001100101101100111011101101010101010001111111000110110212121212221211122121222221122121221111222212111122112112111222211111221111111111111111111111111", "positions_angstrom": [[1.927, 1.31, 7.712], [7.592, 9.732, 13.024], [3.949, 4.829, 5.94], [0.362, 1.265, 5.591], [1.901, 1.433, 6.079], [4.692, 8.739, 5.456], [3.17, 2.492, 13.894], [2.369, 4.428, 6.07], [1.185, 1.334, 12.126], [0.579, 6.617, 7.514], [0.026, 6.637, 12.064], [3.951, 7.588, 11.072], [9.398, 4.539, 7.291], [5.057, 4.369, 8.141], [8.849, 8.543, 6.136], [2.846, 0.21, 5.564], [0.997, 9.134, 12.051], [0.757, 1.27, 8.828], [10.086, 7.746, 5.415], [2.122, 8.178, 5.935], [6.897, 0.923, 11.187], [6.555, 4.582, 10.509], [7.41, 8.107, 5.503], [7.438, 3.297, 8.517], [4.572, 6.08, 11.399], [5.612, 6.641, 6.75], [4.702, 7.974, 9.66], [4.304, 1.34, 11.849], [5.364, 5.053, 6.71], [2.526, 3.436, 11.566], [2.856, 3.17, 15.327], [6.166, 9.104, 7.574], [8.04, 3.655, 7.04], [2.338, 7.272, 10.75], [0.124, 5.105, 9.606], [8.818, 8.023, 9.358], [9.86, 1.13, 8.023], [5.396, 1.134, 10.658], [4.992, 3.802, 12.521], [0.778, 2.558, 9.802], [2.357, 2.89, 5.517], [7.958, 9.173, 10.218], [5.774, 5.087, 11.868], [6.804, 4.389, 6.229], [0.978, 2.803, 11.411], [1.598, 4.3, 7.526], [9.579, 6.069, 16.221], [5.981, 8.136, 6.267], [9.439, 0.328, 11.544], [1.528, 5.65, 5.316], [5.537, 8.646, 16.251], [9.491, 1.085, 6.436], [6.068, 3.706, 9.235], [8.904, 10.156, 5.984], [3.611, 9.394, 7.762], [0.962, 7.053, 5.997], [4.183, 3.898, 15.885], [10.37, 8.122, 9.918], [8.208, 6.619, 9.771], [0.986, 0.036, 9.844], [6.978, 5.568, 12.81], [7.947, 10.195, 11.505], [3.757, 2.755, 12.426], [8.875, 8.168, 7.71], [4.966, 9.235, 8.653], [0.256, 5.11, 8.029], [10.484, 8.386, 17.84], [0.811, 7.738, 11.178], [3.306, 9.262, 6.163], [0.516, 0.042, 11.407], [5.057, 10.495, 9.612], [8.444, 2.309, 6.216], [2.6, 6.601, 24.622], [2.66, 0.206, 21.052], [2.596, 1.352, 24.625], [0.55, 0.364, 18.79], [6.097, 9.041, 24.681], [10.336, 3.444, 17.57], [4.344, 1.391, 22.671], [4.739, 5.584, 18.781], [9.598, 5.23, 23.151], [4.348, 2.645, 24.255], [0.849, 7.893, 24.253], [9.503, 9.502, 19.265], [7.846, 7.894, 24.252], [9.452, 0.482, 15.83], [0.893, 6.633, 20.556], [9.532, 0.144, 21.002], [7.847, 1.394, 22.67], [0.848, 2.643, 24.254], [1.059, 1.359, 20.551], [2.598, 9.042, 24.684], [9.56, 5.427, 21.013], [0.849, 4.115, 22.865], [0.844, 1.393, 22.669], [2.598, 3.793, 24.682], [9.596, 6.598, 24.623], [7.845, 6.644, 22.668], [2.336, 7.836, 19.645], [4.275, 1.594, 20.372], [6.096, 6.6, 24.623], [9.598, 3.789, 24.676], [2.271, 6.451, 16.862], [2.6, 10.48, 23.156], [6.146, 9.521, 19.268], [6.097, 1.352, 24.625], [6.097, 5.23, 23.152], [7.805, 3.043, 19.038], [9.812, 2.625, 20.558], [9.514, 4.14, 19.348], [6.11, 4.175, 19.389], [7.847, 9.367, 22.865], [6.098, 10.48, 23.155], [9.598, 9.038, 24.676], [6.098, 3.792, 24.68], [7.821, 1.592, 20.57], [4.345, 6.642, 22.666], [6.149, 0.209, 20.978], [7.206, 8.458, 16.052], [2.511, 5.574, 21.067], [6.059, 8.02, 20.583], [4.347, 4.115, 22.865], [4.347, 7.892, 24.253], [5.42, 10.216, 15.906], [4.65, 0.314, 18.782], [7.848, 2.645, 24.253], [8.0, 6.847, 17.117], [7.819, 6.895, 20.563], [4.348, 9.365, 22.866], [6.223, 5.467, 21.004], [0.658, 5.148, 16.83], [1.903, 8.218, 17.682], [9.599, 10.48, 23.153], [0.851, 9.366, 22.866], [2.598, 5.23, 23.153], [7.847, 4.116, 22.864], [4.856, 2.834, 18.625], [7.856, 8.197, 18.776], [6.034, 2.734, 20.848], [9.696, 7.955, 20.566], [5.214, 2.497, 9.808], [9.598, 1.348, 24.626], [0.847, 6.641, 22.668], [2.148, 9.601, 16.326], [6.658, 1.984, 15.66], [2.669, 5.009, 9.747], [0.892, 5.342, 13.554], [5.165, 8.293, 17.811], [7.942, 5.607, 18.926], [7.826, 0.23, 18.986], [6.621, 5.662, 16.532], [4.506, 5.85, 16.695], [2.508, 2.564, 20.102], [2.608, 1.935, 16.345], [6.184, 7.86, 13.268], [4.835, 1.635, 16.886], [0.49, 5.592, 18.841], [1.57, 4.169, 15.265], [6.756, 4.066, 14.686], [4.709, 7.588, 15.372], [3.015, 9.096, 14.188], [10.32, 3.693, 12.018], [0.821, 0.717, 16.685], [4.234, 6.759, 20.463], [7.568, 0.074, 15.058], [4.138, 8.561, 12.302], [8.514, 2.694, 16.539], [9.099, 5.3, 11.109]]}, "structure_after_r2SCAN": {"cell_angstrom": [10.5, 10.5, 30.0], "elements": "O O O O Si O O Si O O O Si O O Si O O Si O O O O O O O O O O Si O Si O Si O O Si O Si O O O O Si O Si O O Si O O Si Si Si O O Si O O O O O Si Si O Si Si O Si Si Si O O O O O O O O O O Hf Hf Hf Hf Hf O Hf O O Hf Hf O O O O O O O O Hf O O O Hf Hf O Hf O O Hf Hf O Hf O O Hf O O O O O O Hf O O Hf Hf Hf O O Hf Hf Hf O Hf O O O O O O O O O O Ag Ag O O O O Lu O O Ag Lu O O Ag O Ag O Lu Lu Lu O Ag Lu", "tags": "010000101011000010001100101101100111011101101010101010001111111000110110212121212221211122121222221122121221111222212111122112112111222211111221111111111111111111111111", "positions_angstrom": [[1.927, 1.31, 7.712], [7.755, 9.713, 12.89], [3.949, 4.829, 5.94], [0.362, 1.265, 5.591], [1.901, 1.433, 6.079], [4.692, 8.739, 5.456], [3.327, 2.385, 13.821], [2.369, 4.428, 6.07], [1.258, 1.336, 12.115], [0.579, 6.617, 7.514], [0.063, 6.654, 12.04], [3.997, 7.621, 11.068], [9.398, 4.539, 7.291], [5.057, 4.369, 8.141], [8.849, 8.543, 6.136], [2.846, 0.21, 5.564], [0.99, 9.15, 12.043], [0.757, 1.27, 8.828], [10.086, 7.746, 5.415], [2.122, 8.178, 5.935], [6.984, 0.974, 11.118], [6.534, 4.632, 10.444], [7.41, 8.107, 5.503], [7.438, 3.297, 8.517], [4.611, 6.13, 11.462], [5.612, 6.641, 6.75], [4.712, 7.952, 9.628], [4.391, 1.309, 11.805], [5.364, 5.053, 6.71], [2.596, 3.414, 11.52], [3.172, 3.166, 15.218], [6.166, 9.104, 7.574], [8.04, 3.655, 7.04], [2.379, 7.3, 10.774], [0.128, 5.104, 9.605], [8.866, 8.034, 9.347], [9.86, 1.13, 8.023], [5.468, 1.133, 10.615], [5.047, 3.806, 12.457], [0.782, 2.554, 9.805], [2.357, 2.89, 5.517], [8.022, 9.236, 10.123], [5.818, 5.106, 11.836], [6.804, 4.389, 6.229], [1.037, 2.801, 11.403], [1.598, 4.3, 7.526], [9.932, 6.028, 15.968], [5.981, 8.136, 6.267], [9.515, 0.422, 11.43], [1.528, 5.65, 5.316], [5.878, 8.552, 16.036], [9.491, 1.085, 6.436], [6.068, 3.71, 9.216], [8.904, 10.156, 5.984], [3.611, 9.394, 7.762], [0.962, 7.053, 5.997], [4.548, 3.861, 15.666], [10.424, 8.135, 9.88], [8.25, 6.656, 9.825], [1.065, 0.035, 9.82], [7.096, 5.531, 12.713], [8.044, 10.255, 11.395], [3.844, 2.728, 12.351], [8.875, 8.168, 7.71], [4.966, 9.235, 8.653], [0.256, 5.11, 8.029], [10.902, 8.201, 17.662], [0.84, 7.764, 11.161], [3.306, 9.262, 6.163], [0.584, 0.061, 11.376], [5.118, 10.482, 9.6], [8.444, 2.309, 6.216], [3.01, 6.453, 24.376], [3.07, 0.064, 20.806], [3.006, 1.204, 24.379], [0.959, 0.198, 18.569], [6.507, 8.893, 24.434], [10.73, 3.374, 17.286], [4.754, 1.243, 22.424], [5.144, 5.463, 18.556], [10.008, 5.082, 22.904], [4.758, 2.496, 24.008], [1.259, 7.745, 24.006], [9.89, 9.355, 19.043], [8.256, 7.746, 24.006], [9.787, 0.414, 15.651], [1.299, 6.508, 20.323], [9.934, 0.001, 20.761], [8.257, 1.246, 22.424], [1.258, 2.495, 24.007], [1.469, 1.214, 20.322], [3.008, 8.894, 24.438], [9.963, 5.276, 20.768], [1.259, 3.967, 22.618], [1.254, 1.245, 22.422], [3.008, 3.645, 24.436], [10.006, 6.45, 24.376], [8.255, 6.496, 22.421], [2.728, 7.728, 19.44], [4.674, 1.466, 20.151], [6.506, 6.452, 24.376], [10.008, 3.641, 24.429], [2.645, 6.473, 16.67], [3.01, 10.332, 22.909], [6.539, 9.395, 19.039], [6.507, 1.203, 24.379], [6.507, 5.082, 22.905], [8.2, 2.921, 18.817], [10.229, 2.473, 20.278], [9.914, 4.008, 19.099], [6.503, 4.045, 19.156], [8.257, 9.219, 22.618], [6.508, 10.332, 22.908], [10.008, 8.89, 24.43], [6.508, 3.644, 24.433], [8.222, 1.46, 20.325], [4.755, 6.493, 22.419], [6.552, 0.068, 20.738], [7.548, 8.4, 15.879], [2.91, 5.442, 20.825], [6.451, 7.888, 20.34], [4.757, 3.967, 22.619], [4.757, 7.744, 24.006], [5.721, 10.121, 15.711], [5.04, 0.191, 18.56], [8.258, 2.496, 24.007], [8.347, 6.744, 16.887], [8.212, 6.753, 20.325], [4.758, 9.217, 22.62], [6.645, 5.322, 20.763], [1.019, 5.173, 16.638], [2.317, 8.242, 17.495], [10.009, 10.332, 22.906], [1.261, 9.218, 22.62], [3.008, 5.082, 22.906], [8.257, 3.968, 22.617], [5.231, 2.716, 18.419], [8.236, 8.076, 18.554], [6.437, 2.598, 20.619], [10.082, 7.812, 20.34], [5.235, 2.486, 9.774], [10.008, 1.2, 24.379], [1.257, 6.493, 22.422], [2.469, 9.661, 16.144], [6.965, 1.899, 15.526], [2.633, 5.071, 9.776], [1.099, 5.373, 13.446], [5.479, 8.171, 17.585], [8.357, 5.489, 18.667], [8.22, 0.1, 18.751], [6.965, 5.584, 16.304], [4.847, 5.805, 16.496], [2.902, 2.427, 19.871], [2.93, 1.987, 16.294], [6.393, 7.866, 13.086], [5.134, 1.524, 16.693], [0.909, 5.439, 18.641], [1.932, 4.204, 15.1], [7.069, 3.925, 14.497], [5.082, 7.5, 15.123], [3.286, 9.174, 14.111], [10.405, 3.708, 12.036], [1.126, 0.778, 16.52], [4.615, 6.64, 20.216], [7.881, 0.008, 14.919], [4.254, 8.664, 12.222], [8.876, 2.656, 16.266], [9.113, 5.304, 11.157]]}, "run_times": ["melt and quench of 2 cells with the learned potential PET-MAD, 64 runs (168 atoms): 2,308 to 5,326 s each on 4 vCPUs (AMD EPYC, Intel Xeon).", "r²SCAN relaxation, 125 runs (168 atoms): 147 to 1,434 s each on 16 vCPUs (AMD EPYC, Intel Xeon).", "HSE06 single point, 4 runs (168 atoms): 546 to 1,213 s each on 16 vCPUs (AMD EPYC, Intel Xeon)."]}